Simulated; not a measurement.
{"formula": "GaF3", "space_group": "Pnma", "property": "orbital make-up of the electronic states", "method": {"name": "r²SCAN, with Löwdin's projections of the states", "program": "our DFT code", "known_error": "In our tests on 61 crystals, our DFT code and VASP agreed within 0.05 eV on a centre and 1 point on a share nine times in ten, but another choice of orbitals often changes a share by 10 to 60% of itself, and typically moves a centre by 0.1 eV, or by 0.3 for an early metal's d and 0.7 for a metal's p."}, "notes": ["Our DFT code projects the states on free atoms' orbitals, made orthogonal by Löwdin's method, and our own script averages over energy, so counts and shares are approximate.", "A shell's centre is the mean energy of the middle 80% of its filled states, over all its element's atoms, and its marks are the means around their 10% and 90% points. Its count includes its share of the bonds, so a formally empty shell has one too.", "What a shell has below the lowest energy that is counted, as in the 2s bands of N, O and F, is left out, so its count can be short.", "Energies are from the valence-band top, and states are counted down to −12 eV, or −17 for Ga 4s. A shell may have gaps between its marks, so its centre is a mean and needn't be a level. Weight in a distant band can pull a mark far out, and the centre too.", "The shares of the highest filled and the lowest empty state are means over any states that are degenerate with them. Those within 0.3 eV can differ, since a flatter band nearby can outweigh that state.", "The rest of the states lies in shells that aren't named, such as most elements' outer s, or in no orbital, as between the atoms.", "The remaining notes are on the crystal's structure and ground state.", "The gap of a halide in r²SCAN is typically 25 to 35% too narrow, by our tests."], "structure": {"cell": {"a": 5.217, "b": 7.247, "c": 5.004}, "sites": [["Ga", "4a", 0, 0, 0], ["F", "4c", 0.0214, 0.25, 0.106], ["F", "8d", 0.1989, 0.0524, 0.6941]], "relaxed_in": "r²SCAN", "starting_structure": "a calculated one from the Open Quantum Materials Database"}, "values": {"filled_shells": {"Ga 4s": {"electrons_per_atom": 0.4, "centre_eV": -5.19, "lower_mark_eV": -6.3, "upper_mark_eV": -3.4}, "Ga 4p": {"electrons_per_atom": 0.6, "centre_eV": -2.93, "lower_mark_eV": -4.6, "upper_mark_eV": -1.5}, "F 2p": {"electrons_per_atom": 5.6, "centre_eV": -1.37, "lower_mark_eV": -4.2, "upper_mark_eV": -0.2}}, "shares_within_0.3_eV_of_the_valence_band_top_percent": {"F 2p": 99, "the rest": 1}, "shares_within_0.3_eV_of_the_conduction_band_bottom_percent": {"Ga 4s": 71, "F 2p": 8, "Ga 4p": 3, "the rest": 18}, "shares_of_the_highest_filled_state_percent": {"F 2p": 100}, "shares_of_the_lowest_empty_state_percent": {"Ga 4s": 75, "F 2p": 7, "the rest": 18}}, "ground_state": {"method": "r²SCAN", "program": "our DFT code", "energy_above_hull_meV_per_atom": 0, "magnetic_order": "none"}, "notes_on_the_results": {"notes": ["The remaining notes are on the crystal's structure and ground state.", "The crystal's relaxation began in space group Pna2_1 with 16 atoms in the primitive cell, and ended within 0.03 Å of the higher symmetry of space group Pnma."]}, "run_times": {"this_property": ["Our DFT code, r²SCAN single point with density of states (16 atoms, 100 k-points, 968-point k-mesh for the density of states): 21 s on 16 vCPUs (Intel Xeon)."]}}